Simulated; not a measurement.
{"formula": "Ca2FeTeO6", "space_group": "P-1", "property": "Bader charges", "method": {"name": "r²SCAN+U (U = 2.5 eV on Fe), with Bader's analysis of the density", "program": "our DFT code", "known_error": "In our tests on over 100 crystals, our DFT code's and VASP's mean charges of an element differed by 0.01 e in the median, and by about 0.3 e at most, in perchlorates, where our DFT code's match a calculation with all the electrons."}, "notes": ["A Bader charge is not an oxidation state: in a salt it's usually smaller, and in an alloy it also counts how the atoms share the space.", "Our own script averages the atoms' charges, and gives any maximum of the density on a bond between two like atoms of a non-metal or metalloid to those atoms.", "The values leave out spin–orbit coupling.", "The remaining notes are on the crystal's structure and ground state.", "In our tests on oxides, the gap in r²SCAN with a U missed measured ones by 0.5 eV on average, and was about as often too wide as too narrow.", "r²SCAN+U can choose the wrong magnetic order, or give one to a crystal that really has none."], "values": {"mean_charges_e": {"Ca": 1.62, "Fe": 1.51, "Te": 3.41, "O": -1.36}, "mean_basin_volumes_Å3": {"Ca": 11.9, "Fe": 9.3, "Te": 8.3, "O": 13.3}}, "structure": {"cell": {"a": 5.531, "b": 5.502, "c": 5.529, "alpha": 118.97, "beta": 91.73, "gamma": 118.85}, "sites": [["Ca", "2i", 0.2704, 0.5022, 0.7416], ["Fe", "1a", 0, 0, 0], ["Te", "1f", 0.5, 0, 0.5], ["O", "2i", 0.1653, 0.538, 0.2834], ["O", "2i", 0.309, 0.1098, 0.3111], ["O", "2i", 0.3334, 0.1224, 0.8023]], "relaxed_in": "r²SCAN+U (U = 2.5 eV on Fe)", "starting_structure": "a calculated one from the Alexandria database"}, "ground_state": {"method": "r²SCAN+U", "program": "our DFT code", "energy_above_hull_meV_per_atom": 56, "magnetic_order": "antiferromagnetic"}, "run_times": {"this_property": ["Our DFT code, r²SCAN+U single point with Bader charges (20 atoms, 224 k-points, spin-polarised): 71 s on 16 vCPUs (AMD EPYC)."]}}